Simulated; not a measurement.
{"step": "CHCCCHCCO* → CHCCCHC* + CO*", "face": "Ir(100)", "about": "Part of a network of reactions for the thermal atomic layer deposition of Ir on itself. The slab was cut from the crystal at rev-vdW-DF2's lattice (a = 3.859 Å), and is 7.7 Å thick, with its lowest 60% of atoms held. In rev-vdW-DF2 its surface energy is 22% above that of the lowest face that was tried, (111). In rev-vdW-DF2's tests of this slab with Cl, CO and an adatom, a finer k-mesh than the energies' moved an energy of adsorption by up to 0.009 eV (0.5%), a wider cell (where the site was the same) by 0.02 eV (0.9%), and more held layers by 0.06 eV (3.3%), where the percentages are of those energies' mean size. This face is as it was cut. A real clean Ir(100) takes on a denser, nearly hexagonal top layer, which many adsorbates undo, and which wasn't calculated.", "method": "Plane-wave PAW DFT in our DFT code. rev-vdW-DF2 made the structures and vibrations, from starts that learned potentials proposed, and r²SCAN+rVV10, optB88-vdW and RPBE are single points on those structures. optB88-vdW is close kin to rev-vdW-DF2, so their agreement shows little, and RPBE has no dispersion, so it binds large fragments too weakly. A star marks what is adsorbed. Each fragment is alone in its cell on a clean face, where a film that grows is crowded and rough. Energies are electronic, with no zero-point energy unless they say so. The slab is Ir80, with its lowest 48 atoms held, in a cell of 1.19 nm² by 25 Å, with a dipole correction. Its k-mesh is 2×2 shifted for structures and 3×3 shifted for energies, which are extrapolated from a Gaussian smearing of 0.2 eV. Each energy had a search for lower electronic states. rev-vdW-DF2's also tested for a magnet, and the other methods have spin only where it found one. Wavenumbers are with the slab held still, so by the reduced mass the stretch of a bond to one of its atoms is too low, by up to about half where that atom is much the lighter. Reactants and products are each at their lowest found, and apart, from runs that aren't among those timed here. Atoms count as bonded within 1.22 times the sum of their covalent radii plus 0.1 Å, and hollows of different stacking aren't told apart.", "search": "The learned potential PET-MAD began 18 scans and 40 guesses with the bonds half made, and refined the lowest, which it also tried at 24 other places. Another learned potential climbed from 32 copies of the lowest tops. DFT tried 2 of the lowest paths, and a lower one may exist. Moves between sites and conformers are taken to be faster than the step. One calculator jumped between all these structures, which is the likely cause of any warning on its trajectory's energy.", "known_errors": ["Against 15 barriers of small molecules on Ru, Rh, Ir and NiAl, derived from measurements (three are those of functionals that match molecular beams, one of them RPBE), the mean absolute error was 0.41 eV (46% of the mean size) in rev-vdW-DF2, 0.50 (55%) in r²SCAN+rVV10, 0.35 (39%) in optB88-vdW and 0.16 (18%) in RPBE. On average rev-vdW-DF2 put the 7 from the gas 0.56 eV (77%) too low, the 5 splittings on the surface 0.29 eV (31%) too low and the 3 recombinations 0.28 eV (22%) too high. In rev-vdW-DF2, 29 differences between them of over 0.2 eV (0.87 on average) were 58% off, and 86% had the right sign. So rev-vdW-DF2 missed our pass mark (0.2 eV and 25%, with differences under 50% off and 85% right in sign). RPBE met it. Trends between faces are barely tested. No measured case had a halogen, a precursor or a large ligand, or was on Mo or a silicide.", "A random 162 steps were searched again on PET-MAD alone, about three times as hard and from another seed. In rev-vdW-DF2 its top was over 0.1 eV lower (about 14% of a typical barrier) in 24, and that much higher in 11. Only 10 of the lower ones were converged saddles that lead to the products, and those were at most 0.5 eV lower.", "As a test of the program alone, VASP made r²SCAN+rVV10 single points on the same structures for 1099 steps of smaller fragments without spin. Its barriers differed from our DFT code's by a mean 0.004 eV (0.6% of their mean size), and by at most 0.03."], "outcome": "The top is a saddle that was converged on DFT's forces, with a negative curvature along its mode. DFT relaxations from its two sides gave the structures before and after it. Those could stop at 0.05 eV/Å, so either may be a shelf and no true minimum.", "top_above_the_reactants_eV": {"rev-vdW-DF2": 0.59, "r²SCAN+rVV10": 0.55, "optB88-vdW": 0.56, "RPBE": 0.58, "range": "0.04 eV, 7% of their mean size (0.04 eV without RPBE)"}, "reaction_energy_eV": {"rev-vdW-DF2": -0.36, "r²SCAN+rVV10": -0.49, "optB88-vdW": -0.41, "RPBE": -0.51, "range": "0.15 eV, 34% of their mean size (0.13 eV without RPBE)", "signs": "agree"}, "rates": {"about": "By transition-state theory, at kT/h over the highest in free energy of the top and the two sides, with no tunnelling, diffusion or count of equivalent paths. Where two fragments meet, a constant is per site, and is to be multiplied by both coverages. The adsorbate's atoms vibrate harmonically on a rigid slab, with imaginary modes and those under 50 cm⁻¹ raised to that, which understates the entropy of what is loosely bound.", "°C": [200, 300, 400], "forward": {"rev-vdW-DF2_zero_point_change_to_the_top_eV": -0.06, "rev-vdW-DF2_prefactor_over_the_top_at_300_°C_per_s": "2.0e+13", "log10_rate_constant_per_s": {"rev-vdW-DF2": [7.6, 8.6, 9.4], "r²SCAN+rVV10": [8.0, 9.0, 9.7], "optB88-vdW": [7.8, 8.8, 9.6], "RPBE": [7.7, 8.7, 9.5], "range": [0.4, 0.4, 0.3], "range_without_RPBE": [0.4, 0.4, 0.3]}}, "backward": {"rev-vdW-DF2_zero_point_change_to_the_top_eV": -0.04, "rev-vdW-DF2_prefactor_over_the_top_at_300_°C_per_s": "3.1e+12", "log10_rate_constant_per_s": {"rev-vdW-DF2": [2.8, 4.5, 5.7], "r²SCAN+rVV10": [1.7, 3.6, 5.0], "optB88-vdW": [2.6, 4.3, 5.6], "RPBE": [1.3, 3.3, 4.7], "range": [1.5, 1.2, 1.0], "range_without_RPBE": [1.1, 0.9, 0.7]}}}, "in_rev-vdW-DF2": {"apart": {"CHCCCHCCO*": "C to 2 Ir (×4); C to 1 Ir (×2)", "CHCCCHC*": "C to 2 Ir (×4); C to 1 Ir", "CO*": "C to 1 Ir"}, "along_the_path": {"before": {"eV_against_the_top_on_the_structures_mesh": -0.59, "parting_C7–C8_Å": 1.5, "bonded": "C to 2 Ir (×4); C to 1 Ir (×2)"}, "top": {"eV_against_the_top_on_the_structures_mesh": 0.0, "parting_C7–C8_Å": 2.0, "bonded": "C to 2 Ir (×4); C to 1 Ir (×2)"}, "after": {"eV_against_the_top_on_the_structures_mesh": -0.74, "parting_C7–C8_Å": 3.22, "bonded": "C to 2 Ir (×4); C to 1 Ir"}}, "at_the_top": {"bonds_to_the_slab_Å": {"C1–Ir(s)": [2.1, 2.11], "C3–Ir(s)": [2.17, 2.21], "C4–Ir(s)": [2.08, 2.17], "C5–Ir(s)": [2.38], "C7–Ir(s)": [1.95, 2.05], "C8–Ir(s)": [1.98]}, "own_bonds_Å": {"C1–H2": 1.1, "C1–C3": 1.41, "C3–C4": 1.36, "C4–C5": 1.45, "C5–H6": 1.09, "C5–C7": 1.42, "C8–O9": 1.18}, "bader_charge_e": -0.87, "bader_charges_e": {"C1": -0.16, "H2": 0.1, "C3": -0.24, "C4": -0.18, "C5": 0.0, "H6": 0.11, "C7": -0.3, "C8": 0.87, "O9": -1.08}, "work_function_eV": {"clean": 5.81, "with_it": 5.41}, "d_band_centre_of_the_bonded_atoms_when_clean_eV": -2.02, "largest_move_of_a_slab_atom_Å": 0.19, "wavenumbers_cm-1": "518i 47 151 236 255 280 343 356 380 384 398 431 491 520 570 589 733 769 799 1046 1116 1142 1269 1629 1780 3028 3061", "structure_Å": "C1 0.00 0.00 1.59; H2 -0.01 -0.54 2.54; C3 0.05 1.41 1.53; C4 0.00 2.77 1.64; C5 0.52 4.04 2.08; H6 1.20 4.11 2.94; C7 -0.07 5.17 1.44; C8 0.75 6.95 1.81; O9 0.80 7.12 2.98; Ir(s) -1.38 -0.45 0.07; Ir(s) 1.37 -0.47 0.05; Ir(s) -1.39 2.35 0.14; Ir(s) 1.43 2.25 0.08; Ir(s) 1.50 5.00 0.13; Ir(s) -1.46 5.08 0.07; Ir(s) 1.34 7.73 0.08"}}, "run_times": ["a search for a fragment's poses with the learned potential PET-MAD (89 atoms): 1,117 s on 16 vCPUs (Intel Xeon).", "a search for a step's saddles with the learned potential PET-MAD (89 atoms): 943 s on 16 vCPUs (AMD EPYC).", "rev-vdW-DF2 search for a saddle and its ends in our DFT code, with the learned potential PET-MAD choosing the steps (89 atoms): 942 s on 16 vCPUs (AMD EPYC).", "rev-vdW-DF2 relaxation of a slab in our DFT code (80 atoms): 58 s on 16 vCPUs (Intel Xeon).", "rev-vdW-DF2 single point on a slab in our DFT code, with a search for lower electronic states, 3 runs (80 to 89 atoms): 29 to 961 s each on 16 vCPUs (AMD EPYC).", "r²SCAN+rVV10 single point on a slab in our DFT code, with a search for lower electronic states, 2 runs (80 to 89 atoms): 193 to 1,171 s each on 16 vCPUs (AMD EPYC, Intel Xeon).", "optB88-vdW single point on a slab in our DFT code, with a search for lower electronic states, 2 runs (80 to 89 atoms): 49 to 75 s each on 16 vCPUs (AMD EPYC).", "RPBE single point on a slab in our DFT code, with a search for lower electronic states, 2 runs (80 to 89 atoms): 56 to 106 s each on 16 vCPUs (AMD EPYC, Intel Xeon).", "searches for saddles and their ends with a learned potential, and not DFT (89 atoms): 18 s on one shared H100.", "rev-vdW-DF2 force constants of an adsorbate by finite differences in our DFT code, 2 runs (89 atoms): 538 to 863 s each on 16 vCPUs (AMD EPYC)."]}